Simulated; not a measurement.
{"formula": "Ca2FeNi3P4", "space_group": "P-4m2", "property": "plasma frequency and Fermi velocity", "method": {"name": "r²SCAN", "program": "The DFT code and BoltzTraP2 26.3.1", "known_error": "In our tests on 28 metals, its plasma frequencies missed the measured ones by 13% in the median and were mostly too high, most of all in the magnets Fe and FeSn, at 1.7 and 2.6 times the measured."}, "notes": ["BoltzTraP2 interpolated the bands from 1183 irreducible k-points. The sums over the Fermi surface are at 300 K, without spin–orbit coupling. The plasma frequency is Drude's, unscreened. All electrons are taken to have one mean free path λ, which isn't calculated. Correlations that make electrons heavier are left out.", "These are the figures of the magnetic order that is given, and can change much with that order.", "The remaining notes are on the crystal's structure and ground state.", "r²SCAN puts the magnetic metals Cr, Fe and Co too low in energy beside many of their compounds, so one that has been made can seem unstable, most of all where that element is among its competing phases.", "r²SCAN can give a metal moments that are too large, or that the real one lacks, and can choose the wrong order."], "structure": {"cell": {"a": 3.95, "c": 9.335}, "sites": [["Ca", "2g", 0, 0.5, 0.2571], ["Fe", "1a", 0, 0, 0], ["Ni", "1b", 0.5, 0.5, 0], ["Ni", "2g", 0, 0.5, 0.6157], ["P", "1c", 0.5, 0.5, 0.5], ["P", "1d", 0, 0, 0.5], ["P", "2g", 0, 0.5, 0.8665]], "relaxed_in": "r²SCAN", "starting_structure": "a calculated one from the Alexandria database"}, "values": {"plasma_frequency_eV": 2.53, "rms_fermi_velocity_1e5_m_per_s": 2.77, "resistivity_times_mean_free_path_1e-16_ohm_m2": 25.8, "lowest_plasma_frequency_eV": 0.92, "highest_plasma_frequency_eV": 3.03, "resistivity_times_mean_free_path_along_best_axis_1e-16_ohm_m2": 18.7, "resistivity_times_mean_free_path_along_worst_axis_1e-16_ohm_m2": 107}, "ground_state": {"method": "r²SCAN", "program": "dft", "energy_above_hull_meV_per_atom": 39, "magnetic_order": "antiferromagnetic"}, "notes_on_the_results": {"notes": ["The plasma frequency is 3.03 eV in the ab plane and 0.92 along c, with a root mean square of 2.53. On their own k-mesh, these sums have 0.47 states per eV and atom at the Fermi level.", "The resistivity times λ is 18.7 × 10⁻¹⁶ Ω m² in the ab plane and 107 along c, with a harmonic mean of 25.8."]}, "run_times": {"this_property": ["r²SCAN single point with band energies, 12 runs (20 atoms, 400 k-points, spin-polarised): from 59 s (bands at 30 k-points) to 3.4 min (bands at 320 k-points) on 16 vCPUs, summing to 27 min.", "BoltzTraP2, band interpolation and Boltzmann transport, 5 runs (20 atoms): from 3 s (12 bands, 30 irreducible k-points) to 14 s (14 bands, 1,183 irreducible k-points) on 4 vCPUs (Intel Xeon), summing to 32 s.", "Together these used 7.2 vCPU-hours."]}}